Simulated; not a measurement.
{"formula": "LaNiCuAl2", "space_group": "P4/nmm", "property": "relaxed structure and formation energy", "method": {"name": "r²SCAN", "program": "dft", "known_error": "On alloys and other crystals with few anions or none in our tests, it missed measured formation enthalpies by 0.05 eV per atom and volumes by 1.5% on average. Its competing phases and elements may have used any of our builds. Put on one zero, their energies agreed within 0.13 meV per atom in nine of ten, but about one magnetic run in fifty ended in another state."}, "notes": ["A learned potential took the relaxation's first steps, and DFT finished it. No distortion of lower symmetry was looked for, except any that an order of spins or orbitals brings, so the crystal may be unstable against one.", "The hull is built from a list of measured and predicted phases of these elements, in the same method. Most of those were relaxed by a learned potential and then loosely by DFT, which in a few left the potential's cell as it was.", "In our tests the cohesive energies of 22 transition metals missed by 0.4 eV per atom on average, and a compound carries its elements' errors in proportion.", "The states at the Fermi level are averaged over about 0.1 eV.", "A label such as Al1 counts that element's sites, in the structure's order.", "The formation energy is relative to double hcp La, ferromagnetic fcc Ni, fcc Cu and fcc Al.", "Our list of phases has no other structure of this formula, so none was compared."], "values": {"formation_energy_eV_per_atom": -0.454, "energy_above_hull_meV_per_atom": 77, "cohesive_energy_eV_per_atom": 4.39, "band_gap_eV": 0.0, "states_at_fermi_level_per_eV_per_atom": 0.84, "unenhanced_sommerfeld_coefficient_mJ_per_K2_per_mol_of_atoms": 1.98, "density_g_per_cm3": 5.76, "volume_Å3_per_atom": 18.18, "magnetic_order": "none", "dimensions_of_bonding": 3, "is_polar": false, "nearest_neighbours_Å": {"Ni–Al": 2.43, "Cu–Al": 2.49, "La–Al": 3.26}, "neighbours": {"La": "8 Al (4 at 3.26 and 4 at 3.28 Å), 4 Ni at 3.26 Å and 4 Cu at 3.28 Å", "Ni": "5 Al (1 at 2.43 and 4 at 2.48 Å) and 4 La at 3.26 Å", "Cu": "4 Al at 2.49 Å, 4 Cu at 3.02 Å and 4 La at 3.28 Å [distorted cuboctahedron]", "Al1": "4 Ni at 2.48 Å, 4 Al at 3.02 Å and 4 La at 3.28 Å", "Al2": "1 Ni at 2.43 Å, 4 Cu at 2.49 Å and 4 La at 3.26 Å"}, "shortest_distances_of_other_pairs_Å": {"Ni–Ni": 3.93}, "lowest_mixture_of_other_formulas": [{"formula": "LaNi2Al3", "space_group": "Cmcm", "share_of_atoms": 0.545, "formation_energy_eV_per_atom": -0.654, "structure_is_from": "the Materials Project"}, {"formula": "La2Cu5Al5", "space_group": "Pmmm", "share_of_atoms": 0.218, "formation_energy_eV_per_atom": -0.451, "structure_is_from": "Alexandria"}, {"formula": "LaCu2", "space_group": "P6/mmm", "share_of_atoms": 0.164, "formation_energy_eV_per_atom": -0.195, "structure_is_from": "the Materials Project"}, {"formula": "LaNiAl2", "space_group": "Cmcm", "share_of_atoms": 0.073, "formation_energy_eV_per_atom": -0.611, "structure_is_by_analogy": true}], "energy_above_that_mixture_meV_per_atom": 77}, "structure": {"origin_choice": 2, "cell": {"a": 4.277, "c": 9.939}, "sites": [["La", "2c", 0.25, 0.25, 0.2497], ["Ni", "2c", 0.25, 0.25, 0.6266], ["Cu", "2a", 0.75, 0.25, 0], ["Al", "2b", 0.75, 0.25, 0.5], ["Al", "2c", 0.25, 0.25, 0.8716]], "relaxed_in": "r²SCAN", "before_relaxation": {"source": "a calculated one from the Open Quantum Materials Database", "space_group": "P4/nmm", "origin_choice": 2, "cell": {"a": 4.293, "c": 9.892}, "sites": [["La", "2c", 0.25, 0.25, 0.2508], ["Ni", "2c", 0.25, 0.25, 0.6256], ["Cu", "2a", 0.75, 0.25, 0], ["Al", "2b", 0.75, 0.25, 0.5], ["Al", "2c", 0.25, 0.25, 0.8699]]}}, "notes_on_the_results": {"notes": ["No lower state came from starting with parallel or opposed spins. The first, coarse run had moments, which died in the relaxation."]}, "run_times": {"relaxation_and_ground_state": ["The learned potential PET-OMat, first guess at the structure, which DFT may not use (10 atoms): 9 s on 4 vCPUs (AMD EPYC).", "r²SCAN single point, 11 runs (10 atoms): from 8 s (192 k-points, light settings) to 20 s (192 k-points, spin-polarised, light settings) on 4 vCPUs (AMD EPYC), summing to 2.9 min.", "r²SCAN single point, 6 runs (20 atoms, spin-polarised, light settings): from 12 s (98 k-points) to 24 s (96 k-points) on 16 vCPUs (AMD EPYC), summing to 97 s.", "r²SCAN relaxation, 2 runs (10 atoms, 216 k-points, spin-polarised, 6 steps): 17 to 18 s each on 16 vCPUs (AMD EPYC).", "r²SCAN single point with band energies (10 atoms, 256 k-points, bands at 126 k-points): 7 s on 16 vCPUs (AMD EPYC).", "Together these used 49 vCPU-minutes."]}}